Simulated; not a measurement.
{"formula": "FrCeAgS3", "space_group": "Cmcm", "property": "band gap", "method": {"name": "HSE06, without phonons or spin–orbit coupling, but for the values that name the coupling", "program": "dft", "known_error": "In our three tests on gaps that end in an empty f level, HSE06 without spin–orbit coupling lay 0 to 1.1 eV above the measured optical gap."}, "notes": ["HSE06's band edges were sought on its k-mesh, at points where the ground state's bands lie at or near their edges, and where its own levels pointed to a narrower gap. So a place that symmetry doesn't fix is usually taken from those bands, and is only rough.", "The change that spin–orbit coupling makes to the gap is from HSE06 made self-consistent with it.", "Coordinates of k are in the reciprocal axes of the conventional cell.", "The remaining notes are on the crystal's structure and ground state.", "Nearly all the compounds of Fr from which the hull is built are copies of like elements' compounds, so a missing competing phase is likelier than usual.", "r²SCAN leaves the 4f electron of trivalent Ce at the Fermi level, which can make an insulator a metal. A partly filled 4f shell has several states in r²SCAN, and a calculation can end in one that is up to 0.1 eV per atom above the lowest."], "caution": "The crystal's structure or ground state is in some doubt; see the notes after the results.", "structure": {"cell": {"a": 4.156, "b": 15.364, "c": 10.582}, "sites": [["Fr", "4c", 0, 0.2587, 0.25], ["Ag", "4c", 0, 0.5423, 0.25], ["Ce", "4a", 0, 0, 0], ["S", "4c", 0, 0.9464, 0.25], ["S", "8f", 0, 0.3851, 0.5402]], "relaxed_in": "r²SCAN+rVV10", "starting_structure": "a guess, made by putting other elements into another crystal's structure, with its cell estimated from like compounds, by learned potentials and a fit to DFT's volumes"}, "values": {"band_gap_eV": 1.8, "gap_type": "indirect", "valence_top_at": "near k = (0, 1, 0.25)", "conduction_bottom_at": "zone-boundary point k = (0.5, 0.5, 0)", "least_direct_gap_eV": 2.0, "least_direct_gap_at": "near k = (0, 1, 0.25)", "band_gap_with_spin_orbit_eV": 1.68, "least_direct_gap_with_spin_orbit_eV": 1.85}, "ground_state": {"method": "r²SCAN+rVV10", "program": "dft", "energy_above_hull_meV_per_atom": 0, "band_gap_eV": 0.98, "band_gap_with_spin_orbit_eV": 0.86, "magnetic_order": "none"}, "notes_on_the_results": {"notes": ["The remaining notes are on the crystal's structure and ground state.", "Its Ce comes out tetravalent, with no moment, which is doubtful in a compound without N, O, F or Cl: in our tests Ce was trivalent in all 30 such compounds that had a gap and a measured structure, though most of their formulas ask for that. So the real crystal, if it exists, may have moments on Ce, and then a narrower gap or none, whatever the method's usual error."]}, "run_times": {"this_property": ["HSE06 single point with band energies (12 atoms, 81 k-points, bands at 9 k-points): 12 min on 32 vCPUs (Intel Xeon).", "HSE06 single point with band energies (12 atoms, 12 k-points, bands at 3 k-points): 86 s on 16 vCPUs (Intel Xeon).", "HSE06+SOC single point with band energies (12 atoms, 12 k-points, bands at 3 k-points): 7.8 min on 32 vCPUs (Intel Xeon).", "Together these used 11 vCPU-hours."]}}